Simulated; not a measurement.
{"formula": "Cu5Sn4", "space_group": "C2", "property": "orbital make-up of the electronic states", "method": {"name": "r²SCAN, with Löwdin's projections of the states", "program": "our DFT code", "known_error": "In our tests on 61 crystals, our DFT code and VASP agreed within 0.05 eV on a centre and 1 point on a share nine times in ten, but another choice of orbitals often changes a share by 10 to 60% of itself, and typically moves a centre by 0.1 eV, or by 0.3 for an early metal's d and 0.7 for a metal's p."}, "notes": ["Our DFT code projects the states on free atoms' orbitals, made orthogonal by Löwdin's method, and our own script averages over energy, so counts and shares are approximate.", "A shell's centre is the mean energy of the middle 80% of its filled states, over all its element's atoms, and its marks are the means around their 10% and 90% points. Its count includes its share of the bonds, so a formally empty shell has one too.", "Energies are from the Fermi level, and states are counted down to −12 eV, or −17 for Sn 5s and Sn 5p. A shell may have gaps between its marks, so its centre is a mean and needn't be a level. Weight in a distant band can pull a mark far out, and the centre too.", "Densities of states are of both spins, and are converged to about 5%, except beside narrow peaks and in dips. Those at the Fermi level are averaged over about 0.1 eV, so beside a steep edge they take in its tail.", "The rest of the states lies in shells that aren't named, such as most elements' outer s, or in no orbital, as between the atoms. Most metals' empty p shells aren't projected on, so their neighbours' counts and shares take in part of that weight.", "These states are calculated without spin–orbit coupling, which would split Sn 5p.", "The remaining notes are on the crystal's structure and ground state.", "r²SCAN puts grey tin, the reference for Sn, about 0.1 eV per atom too far below white tin, the metal (against the real difference in Mehl et al., arXiv:2010.07168). So a metal's formation energy can be about 0.1 eV too high for each Sn atom, as our fit to measured intermetallics also finds, with a wide scatter. That changes its energy above the hull only where elemental Sn is a competing phase."], "values": {"filled_shells": {"Cu 3d": {"electrons_per_atom": 9.7, "centre_eV": -3.63, "lower_mark_eV": -4.7, "upper_mark_eV": -2.6}, "Sn 5s": {"electrons_per_atom": 1.6, "centre_eV": -7.43, "lower_mark_eV": -10.3, "upper_mark_eV": -1.8}, "Sn 5p": {"electrons_per_atom": 2.9, "centre_eV": -3.6, "lower_mark_eV": -7.6, "upper_mark_eV": -0.8}}, "states_at_the_fermi_level_per_eV_per_atom": 0.32, "mean_states_per_eV_per_atom_in_ranges_from_the_fermi_level": {"−1.5 to 0 eV": 0.34, "−0.3 to 0 eV": 0.31, "0 to 0.3 eV": 0.31, "0 to 1.5 eV": 0.32}, "shares_at_the_fermi_level_percent": {"Sn 5p": 54, "Cu 3d": 17, "Sn 5s": 15, "the rest": 13}, "states_at_the_fermi_level_per_eV_per_atom_of_its_element": {"Cu 3d": 0.098, "Sn 5s": 0.11, "Sn 5p": 0.39}}, "structure": {"cell": {"a": 12.688, "b": 7.319, "c": 10.162, "beta": 90.55}, "sites": [["Cu", "2a", 0, 0, 0], ["Cu", "4c", 0.0071, 0.3189, 0.8745], ["Cu", "4c", 0.0077, 0.3351, 0.6235], ["Cu", "4c", 0.1606, 0.861, 0.8746], ["Cu", "4c", 0.166, 0.8403, 0.1258], ["Cu", "4c", 0.1678, 0.8549, 0.6236], ["Cu", "4c", 0.1701, 0.1771, 0.7486], ["Cu", "4c", 0.1737, 0.8336, 0.3767], ["Sn", "2a", 0, 0.6439, 0], ["Sn", "2b", 0, 0.6706, 0.5], ["Sn", "4c", 0.0092, 0.9921, 0.2686], ["Sn", "4c", 0.1512, 0.4986, 0.2491], ["Sn", "4c", 0.1643, 0.5339, 0.7513], ["Sn", "4c", 0.1684, 0.1766, 0.4802], ["Sn", "4c", 0.1787, 0.1854, 0.0184]], "relaxed_in": "r²SCAN", "starting_structure": "a calculated one from the Materials Project"}, "ground_state": {"method": "r²SCAN", "program": "our DFT code", "energy_above_hull_meV_per_atom": 27, "magnetic_order": "none"}, "notes_on_the_results": {"notes": ["Within 1.5 eV of the Fermi level the density of states, per eV and atom and averaged over about 0.1 eV, is highest (0.53) at the lower end of that range. Within 1.5 eV of the Fermi level it is lowest (0.27) at +0.90 eV."]}, "run_times": {"this_property": ["Our DFT code, r²SCAN single point with density of states (27 atoms, 144 k-points, 847-point k-mesh for the density of states): 12 min on 16 vCPUs (AMD EPYC)."]}}